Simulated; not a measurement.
{"formula": "NdCo2Al8", "space_group": "Pbam", "property": "Bader charges", "method": {"name": "r²SCAN, with Bader's analysis of the density", "program": "our DFT code", "known_error": "In our tests on ten compounds of lanthanides with 4f in the core, our DFT code's charge on the lanthanide was 0.03 to 0.08 e higher than VASP's, and no other element's differed by more."}, "notes": ["Sites are numbered by element in the order of the structure's list, and are given only where an element's atoms differ by 0.05 e or more.", "A Bader charge is not an oxidation state: in a salt it's usually smaller, and in an alloy it also counts how the atoms share the space.", "Our own script averages the atoms' charges, and gives any maximum of the density on a bond between two like atoms of a non-metal or metalloid to those atoms.", "Electrons between the atoms, as in an electride, count as an atom's unless the density has a maximum there.", "The remaining notes are on the crystal's structure and ground state.", "Nd is calculated as trivalent, with its 4f electrons held in the core, so their moment and levels are left out. Its PAW file is pslibrary's, regenerated with an added f projector that was set by agreement with VASP."], "values": {"mean_charges_e": {"Nd": 1.24, "Co": -4.46, "Al": 0.96}, "charges_of_unlike_sites_e": {"Co1": -4.14, "Co2": -4.78, "Al1": 1.27, "Al2": 1.68, "Al3": 1.28, "Al4": 1.43, "Al5": 0.55, "Al6": 0.73, "Al7": 0.64, "Al8": 0.82, "Al9": 0.76}, "mean_basin_volumes_Å3": {"Nd": 20.4, "Co": 30.7, "Al": 11.8}}, "structure": {"cell": {"a": 12.395, "b": 14.299, "c": 3.978}, "sites": [["Nd", "4g", 0.1592, 0.1816, 0], ["Co", "4g", 0.0345, 0.5944, 0], ["Co", "4g", 0.1516, 0.9037, 0], ["Al", "2a", 0, 0, 0], ["Al", "2d", 0, 0.5, 0.5], ["Al", "4g", 0.0962, 0.7472, 0], ["Al", "4g", 0.1593, 0.4559, 0], ["Al", "4h", 0.027, 0.8683, 0.5], ["Al", "4h", 0.0463, 0.3213, 0.5], ["Al", "4h", 0.1586, 0.6202, 0.5], ["Al", "4h", 0.1689, 0.0076, 0.5], ["Al", "4h", 0.236, 0.8284, 0.5]], "relaxed_in": "r²SCAN", "starting_structure": "a calculated one from the Materials Project"}, "ground_state": {"method": "r²SCAN", "program": "our DFT code", "energy_above_hull_meV_per_atom": 0, "magnetic_order_without_4f_moments": "none"}, "run_times": {"this_property": ["Our DFT code, r²SCAN single point with Bader charges (44 atoms, 132 k-points): 2.0 min on 16 vCPUs (AMD EPYC)."]}}